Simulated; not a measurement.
{"formula": "C24H12Br2F8N6O2", "space_group": "P-1", "property": "spin–orbit splittings at the band edges", "method": {"name": "r²SCAN with spin–orbit coupling", "program": "dft", "known_error": "In our tests on 11 semiconductors with no atom heavier than tellurium, r²SCAN's split-off energies were typically 5% under the measured ones (in Carrier and Wei, arXiv:cond-mat/0403409), while its gaps are usually too narrow, and its spin splittings have had only one test against measurement (Sakano et al., arXiv:1205.3005)."}, "notes": ["The bands, and so the gap, were made self-consistent with spin–orbit coupling, with no atom moved.", "The crystal has an inversion, which with time reversal keeps every level twofold, so no band's spins are split.", "Coordinates of k are in the reciprocal axes of the conventional cell.", "The remaining notes are on the crystal's structure and ground state.", "In a crystal of molecules, the gap in r²SCAN+rVV10 was typically 35 to 45% narrower than by G₀W₀ in our tests."], "values": {"r²SCAN_gap_without_the_coupling_eV": 2.07, "r²SCAN_gap_with_the_coupling_eV": 2.07, "valence_top_at": "near k = (0.29, 0.25, 0.21)", "conduction_bottom_at": "zone-boundary point k = (0.5, −0.5, 0)", "valence_spin_splitting_meV": 0, "valence_spin_splitting_coefficient_α_eV_Å": 0, "conduction_spin_splitting_meV": 0, "conduction_spin_splitting_coefficient_α_eV_Å": 0}, "structure": {"cell": {"a": 8.203, "b": 8.2, "c": 9.772, "alpha": 104.92, "beta": 102.56, "gamma": 101.01}, "sites": [["C", "2i", 0.0118, 0.2703, 0.2056], ["C", "2i", 0.0718, 0.4018, 0.3398], ["C", "2i", 0.0907, 0.1325, 0.1852], ["C", "2i", 0.1876, 0.1781, 0.7614], ["C", "2i", 0.197, 0.3116, 0.8852], ["C", "2i", 0.2091, 0.3936, 0.4479], ["C", "2i", 0.2237, 0.1319, 0.3013], ["C", "2i", 0.3127, 0.0854, 0.7633], ["C", "2i", 0.3302, 0.3622, 0.0165], ["C", "2i", 0.3324, 0.5068, 0.1393], ["C", "2i", 0.4475, 0.135, 0.8917], ["C", "2i", 0.456, 0.2687, 0.0149], ["H", "2i", 0.0159, 0.512, 0.3608], ["H", "2i", 0.094, 0.7287, 0.8823], ["H", "2i", 0.231, 0.5746, 0.1242], ["H", "2i", 0.2633, 0.496, 0.5535], ["H", "2i", 0.284, 0.0243, 0.2889], ["H", "2i", 0.4605, 0.2766, 0.5526], ["O", "2i", 0.4317, 0.6964, 0.3621], ["N", "2i", 0.0471, 0.9898, 0.0556], ["N", "2i", 0.2834, 0.2611, 0.4288], ["N", "2i", 0.4515, 0.5558, 0.2622], ["Br", "2i", 0.3065, 0.9067, 0.5976], ["F", "2i", 0.0561, 0.1397, 0.6412], ["F", "2i", 0.0716, 0.3954, 0.8771], ["F", "2i", 0.4071, 0.6917, 0.8684], ["F", "2i", 0.4238, 0.943, 0.102]], "relaxed_in": "r²SCAN+rVV10", "starting_structure": "a measured one from the Crystallography Open Database"}, "ground_state": {"method": "r²SCAN+rVV10", "program": "dft", "energy_above_hull_meV_per_atom": 413, "magnetic_order": "none"}, "notes_on_the_results": {"notes": ["Without the coupling, neither edge is a threefold level that lies clear of the other bands, so no split-off energy is given."]}, "run_times": {"this_property": ["r²SCAN single point, 2 runs (54 atoms): 6 s (18 k-points) and 25 s (80 k-points) on 16 vCPUs (Intel Xeon).", "r²SCAN single point with band energies, 3 runs (54 atoms, 18 k-points): from 13 s (bands at 15 k-points) to 23 s (bands at 98 k-points) on 16 vCPUs (Intel Xeon), summing to 54 s.", "r²SCAN+SOC single point with band energies (54 atoms, 18 k-points, with a search for the band edges over many further k-points): 33 s on 16 vCPUs (Intel Xeon).", "Together these used 31 vCPU-minutes."]}}